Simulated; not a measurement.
{"formula": "Mg5Ga4Al", "space_group": "P4/mmm", "property": "optical response and colour of a metal", "method": {"name": "r²SCAN", "program": "dft", "known_error": "In our tests on 21 metals, its reflectance near 633 nm missed the measured one by 4 percentage points in the median, but by 19 to 28 in copper, TiN and AuAl₂, and in an earlier test by 38 in VN."}, "notes": ["The spectrum is that of independent particles, without local fields or spin–orbit coupling. The free electrons' damping isn't calculated, but taken as 0.1 eV. The transitions between bands are smeared by 0.1 eV, and their lifetimes, which would smooth peaks and dips, are left out.", "A reflectance is a flat surface's at normal incidence, and the colour is that of its mirror reflection in daylight. They and ε are means over polarisations. The film is free-standing and has that mean ε, and the sunlight is AM1.5G. The sphere is far smaller than the wavelength, and a value for a range is a mean over photon energy. The dip is the lowest clear local minimum from 390 to 750 nm, and its place is only rough.", "The lowest plasmon is taken as the first energy at which ε₁ rises through zero with an ε₂ under 2, or under 5 if that zero is sharp. The strongest peak of energy loss can lie far higher. Over 8 eV ε₁ often grazes zero, so the plasmon can be many eV wide, and another zero could have counted. Its energy hasn't been tested against measurement."], "caution": "The crystal's structure or ground state is in some doubt; see the notes after the results.", "structure": {"cell": {"a": 2.993, "c": 20.624}, "sites": [["Mg", "1a", 0, 0, 0], ["Mg", "2g", 0, 0, 0.1978], ["Mg", "2g", 0, 0, 0.3964], ["Ga", "2h", 0.5, 0.5, 0.0989], ["Ga", "2h", 0.5, 0.5, 0.297], ["Al", "1d", 0.5, 0.5, 0.5]], "relaxed_in": "r²SCAN", "starting_structure": "a calculated one from the Alexandria database"}, "values": {"unscreened_plasma_energy_of_free_electrons_eV": 9.09, "least_unscreened_plasma_energy_over_polarisations_eV": 7.98, "polarisation_of_plasmon_and_onset": "across c", "lowest_plasmon_eV": 13.26, "interband_onset_eV": null, "reflectance_percent": {"450 nm": 82, "550 nm": 73, "633 nm": 76, "650 nm": 77}, "permittivity_at_633_nm": {"ε1": -16, "ε2": 27}, "dip_in_reflectance": {"wavelength_nm": 740, "reflectance_percent": 70}, "interband_ε2": {"0.5 eV": 30, "0.75 eV": 13, "1 eV": 17, "1.25 eV": 34, "1.5 eV": 17, "2 eV": 26, "3 eV": 9.0, "5 eV": 2.0}, "plasmonic_quality_−ε1/ε2_at_633_nm": 0.59, "colour_CIELAB": {"L*": 89, "a*": 2, "b*": -6, "C*": 6}, "sunlight_absorbed_by_an_opaque_piece_percent": 18, "daylight_through_a_10_nm_film_percent": 13, "width_of_hyperbolic_range_eV": 0.03, "absorption_of_a_small_sphere_in_water_um2_per_um3": {"400 to 700 nm": 6.7, "700 to 1350 nm": 2.7}, "mean_interband_ε2_from_800_to_2500_nm": 21}, "ground_state": {"method": "r²SCAN", "program": "dft", "energy_above_hull_meV_per_atom": 51, "magnetic_order": "none"}, "notes_on_the_results": {"notes": ["The free electrons' plasma energy is 9.09 eV (9.6 across c and 8.0 along c). The plasmon is given for light polarised across c, where the crystal conducts best. With the transitions between bands, the lowest plasmon lies at 13.26 eV, where that polarisation's ε₁ rises through zero and ε₂, with the free electrons' part, is 0.07.", "Up to 8 eV, the mean ε₂ of the transitions between bands has local peaks of 37 at 1.2 eV and 24 at 2.1 eV. For light polarised across c, the ε₂ of the transitions between bands is already over 1 at 0.3 eV, the lowest energy that is looked at, so no onset is given. A clear window, in which it stays under 1 just above the plasmon, is looked for only where the plasmon lies under 5 eV.", "At 633 nm, by axis, ε is −22 + 15i across c and −4.3 + 52i along c. Depending on the polarisation, it reflects 80% across c and 69% along c, a contrast of 11 points.", "Between 0.5 and 5 eV, a small sphere of it in water absorbs with its most prominent peak at 1.60 eV, where its cross-section for each volume is 11 μm² per μm³ and ε is −4.1 + 5.9i for the polarisation that absorbs most. By 5 eV that cross-section has risen further, to 63. The sphere's plasmon needs ε₁ near −3.5 and a small ε₂.", "From 1.64 eV to 1.94 eV, ε₁ is negative for one polarisation and positive for another. But to count as hyperbolic it has to be larger in size than ε₂ in both, and no such range is 0.05 eV wide. Within that stretch it comes nearest at 1.76 eV, where ε is −34 + 15i across c and 16 + 16i along c.", "The remaining notes are on the crystal's structure and ground state.", "The crystal's relaxation moved far from the starting structure."]}, "run_times": {"this_property": ["r²SCAN single point with independent-particle optics (10 atoms, 400 k-points, 111 bands, k·p interpolation between the k-points): 2.3 min on 4 vCPUs (AMD EPYC)."]}}